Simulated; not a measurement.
{"formula": "Zr2Pt2Au", "space_group": "P4/mbm", "property": "Bader charges", "method": {"name": "r²SCAN, with Bader's analysis of the density", "program": "our DFT code", "known_error": "In our tests on over 100 crystals, our DFT code's and VASP's mean charges of an element differed by 0.01 e in the median, and by about 0.3 e at most, in perchlorates, where our DFT code's match a calculation with all the electrons."}, "notes": ["A Bader charge is not an oxidation state: in a salt it's usually smaller, and in an alloy it also counts how the atoms share the space.", "Our own script averages the atoms' charges, and gives any maximum of the density on a bond between two like atoms of a non-metal or metalloid to those atoms.", "Electrons between the atoms, as in an electride, count as an atom's unless the density has a maximum there.", "The values leave out spin–orbit coupling."], "values": {"mean_charges_e": {"Zr": 1.85, "Pt": -1.49, "Au": -0.74}, "mean_basin_volumes_Å3": {"Zr": 13.0, "Pt": 22.3, "Au": 23.5}}, "structure": {"cell": {"a": 7.493, "c": 3.355}, "sites": [["Zr", "4g", 0.1707, 0.6707, 0], ["Pt", "4h", 0.3695, 0.8695, 0.5], ["Au", "2b", 0, 0, 0.5]], "relaxed_in": "r²SCAN", "starting_structure": "a calculated one from the Alexandria database"}, "ground_state": {"method": "r²SCAN", "program": "our DFT code", "energy_above_hull_meV_per_atom": 81, "magnetic_order": "none"}, "run_times": {"this_property": ["Our DFT code, r²SCAN single point with Bader charges (10 atoms, 450 k-points): 26 s on 4 vCPUs (AMD EPYC)."]}}